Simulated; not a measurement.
{"formula": "WMo", "space_group": "Pm-3m", "property": "Raman spectrum", "method": {"name": "harmonic modes at Γ, from force constants by perturbation theory in r²SCAN", "program": "The DFT code, with our own scripts for the modes and their symmetries", "known_error": "In our tests on 8 metals, half of 23 measured Raman lines were met within 2.1%, but three were 13 to 15% off."}, "notes": ["The k-points can move a metal's low modes far: in our tests a denser mesh raised one by half in one metal, and made a large imaginary one real in another.", "The values leave out spin–orbit coupling."], "structure": {"cell": {"a": 3.159}, "sites": [["W", "1a", 0, 0, 0], ["Mo", "1b", 0.5, 0.5, 0.5]], "relaxed_in": "r²SCAN", "starting_structure": "a calculated one from the Open Quantum Materials Database"}, "values": {"lines_allowed_by_symmetry": 0, "strongest_line_cm-1": null, "strongest_line_percent_of_area": null, "strongest_line_efficiency_1e-9_per_cm_per_sr": 0, "total_efficiency_1e-9_per_cm_per_sr": 0, "lines": [], "optical_modes_by_where_symmetry_allows_them": {"infrared": "T1u"}}, "ground_state": {"method": "r²SCAN", "program": "dft", "energy_above_hull_meV_per_atom": 0, "magnetic_order": "none"}, "notes_on_the_results": {"notes": ["There is no first-order Raman line. Weaker scattering by pairs of phonons isn't calculated.", "A separate calculation of its harmonic spectrum, by frozen waves, found no imaginary mode at its own wavevectors."]}, "run_times": {"this_property": ["r²SCAN DFPT Γ-point phonons with their ground state (2 atoms, 6,912 k-points): 17 s on 16 vCPUs (AMD EPYC)."]}}